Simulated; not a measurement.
{"formula": "Sn5SeS4", "space_group": "C2/m", "property": "band gap", "method": {"name": "HSE06, without phonons or spin–orbit coupling, but for the values that name the coupling", "program": "dft", "known_error": "In our tests HSE06 closed several narrow gaps, of up to 0.3 eV, and an optical one of 0.75 eV. A zero can also be false where the real crystal has a lower symmetry."}, "notes": ["The calculation keeps the crystal's symmetry, so it could miss a gap that needs orbitals or charges to order, or atoms to pair.", "The change that spin–orbit coupling makes to the gap is from HSE06 made self-consistent with it.", "A gap that the coupling opens usually lies between inverted bands.", "The remaining notes are on the crystal's structure and ground state.", "The ground state's two gaps alone don't show whether spin–orbit coupling has inverted the bands."], "caution": "The crystal's structure or ground state is in some doubt; see the notes after the results.", "values": {"band_gap_eV": 0.0, "band_gap_with_spin_orbit_eV": 0.16}, "measured": ["Measured on SnS0.8Se0.2 (alloy, orthorhombic, Pnma): smallest direct gap 1.2 eV (film, UV-Vis transmission)."], "structure": {"cell": {"a": 13.652, "b": 4.116, "c": 10.084, "beta": 119.44}, "sites": [["Sn", "2a", 0, 0, 0], ["Sn", "4i", 0.2024, 0, 0.8048], ["Sn", "4i", 0.3973, 0, 0.6065], ["Se", "2c", 0, 0, 0.5], ["S", "4i", 0.2015, 0, 0.2948], ["S", "4i", 0.4044, 0, 0.1044]], "relaxed_in": "r²SCAN+rVV10", "starting_structure": "a calculated one from the Alexandria database"}, "ground_state": {"method": "r²SCAN+rVV10", "program": "dft", "energy_above_hull_meV_per_atom": 84, "band_gap_eV": 0.0, "band_gap_with_spin_orbit_eV": 0.15, "magnetic_order": "none"}, "notes_on_the_results": {"notes": ["The bands touch, cross or nearly do, so any gap is under 0.05 eV.", "The band edges aren't followed once the gap has closed, so how far the bands overlap or have crossed is unknown.", "The remaining notes are on the crystal's structure and ground state.", "The ground state's bands, in r²SCAN+rVV10, touch or overlap only slightly, and that functional can close a real gap."]}, "run_times": {"this_property": ["HSE06 single point with band energies, 4 runs (10 atoms, 81 k-points): from 26 s (bands at 15 k-points) to 37 s (bands at 8 k-points) on 16 vCPUs (AMD EPYC), summing to 2.0 min.", "HSE06+SOC single point with band energies, 5 runs (10 atoms, 81 k-points): from 2.0 min (bands at 3 k-points) to 2.4 min (bands at 15 k-points) on 32 vCPUs (AMD EPYC), summing to 11 min.", "Together these used 6.6 vCPU-hours."]}}